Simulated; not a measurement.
{"series": "Mean threshold displacement energies in the diamond structure", "what_changes": "the crystal and the struck atom", "about": "These values are gathered from the members' own records, and the series may have further members that aren't given here. A pair of members is compared in the methods that have both. The methods disagree on it if two put it in opposite orders, each by more than any stated margin, and it's otherwise too close to tell if one is within that margin. Signs are counted likewise. A percentage is null where the mean size is within the margin. Agreement between methods doesn't show that they're right.", "quantities": [{"quantity": "the mean over random directions of the threshold for any lasting damage, in eV", "methods_and_checks": [{"for": ["C, bonded to 4 C, in C (diamond structure)", "Ge, bonded to 4 Ge, in Ge (diamond structure)"], "about": "Molecular dynamics in r²SCAN, in VASP, from rest, in cells of about 140 to 200 atoms. The damage may be among any of the crystal's elements, and not only the struck one. In tetrahedral semiconductors this method passed its check against measurements. It sets r²SCAN's least threshold for a vacancy and an interstitial, over 10 to 16 directions, against one study's least threshold for each atom, as measured by irradiation with electrons: Si in Si, 10.4 against 12.9 eV (−19%, Loferski and Rappaport, Phys. Rev. 111, 432 (1958)); Ge in Ge, 9.52 against 14.5 eV (−34%, Loferski and Rappaport, Phys. Rev. 111, 432 (1958)); C in diamond, 31.1 against 35 eV (−11%, Phys. Rev. B 14, 3690 (1976)); C in SiC (3C), 18 against 21 eV (−14%, Limoge, C. R. Physique 9, 370 (2008)); As in GaAs, 10.4 against 10 eV (+4%, Barry et al., IEEE Trans. Nucl. Sci. 37, 1726 (1990)); P in InP, 10.4 against 8 eV (+30%, Massarani and Bourgoin, Phys. Rev. B 34, 2470 (1986)); Ga in GaN, 23.7 against 19 eV (+25%, IEEE Trans. Nucl. Sci. (2002)). The median error is 19%, against a pass mark of 25%. Of the 13 pairs whose measured values differ by a factor of 1.5 or more, 11 are in the right order, against a mark of 80%, and the error in their log ratios is 32% of those ratios' size, against a mark of 50%. Our rule for an empty site was changed after InP's first results had been seen. That is 7 of the 14 atoms that were planned, and the rest were left out for their cost and their little use in chips. Indium in InP wasn't among them, as its two measurements disagree (3 to 4 eV, and 6.7), but our 10.4 eV is at least 55% over both, and with 6.7 the pairs' order would just miss its mark. Our damage may be among any element and has to last only a picosecond or less, whereas a measurement is put down to one element, and sees only defects that last far longer."}, {"for": ["Si, bonded to 4 Si, in Si (diamond structure)"], "about": "Molecular dynamics in r²SCAN, in VASP, from rest, in cells of about 140 to 200 atoms. The damage may be among any of the crystal's elements, and not only the struck one. In this crystal it's read from the last, warm frame, with no relaxation, so the thresholds may be too low. In tetrahedral semiconductors this method passed its check against measurements. It sets r²SCAN's least threshold for a vacancy and an interstitial, over 10 to 16 directions, against one study's least threshold for each atom, as measured by irradiation with electrons: Si in Si, 10.4 against 12.9 eV (−19%, Loferski and Rappaport, Phys. Rev. 111, 432 (1958)); Ge in Ge, 9.52 against 14.5 eV (−34%, Loferski and Rappaport, Phys. Rev. 111, 432 (1958)); C in diamond, 31.1 against 35 eV (−11%, Phys. Rev. B 14, 3690 (1976)); C in SiC (3C), 18 against 21 eV (−14%, Limoge, C. R. Physique 9, 370 (2008)); As in GaAs, 10.4 against 10 eV (+4%, Barry et al., IEEE Trans. Nucl. Sci. 37, 1726 (1990)); P in InP, 10.4 against 8 eV (+30%, Massarani and Bourgoin, Phys. Rev. B 34, 2470 (1986)); Ga in GaN, 23.7 against 19 eV (+25%, IEEE Trans. Nucl. Sci. (2002)). The median error is 19%, against a pass mark of 25%. Of the 13 pairs whose measured values differ by a factor of 1.5 or more, 11 are in the right order, against a mark of 80%, and the error in their log ratios is 32% of those ratios' size, against a mark of 50%. Our rule for an empty site was changed after InP's first results had been seen. That is 7 of the 14 atoms that were planned, and the rest were left out for their cost and their little use in chips. Indium in InP wasn't among them, as its two measurements disagree (3 to 4 eV, and 6.7), but our 10.4 eV is at least 55% over both, and with 6.7 the pairs' order would just miss its mark. Our damage may be among any element and has to last only a picosecond or less, whereas a measurement is put down to one element, and sees only defects that last far longer."}], "members": [{"member": "C, bonded to 4 C, in C (diamond structure)", "note": "It's the mean of only 6 directions, with a standard error of 10%.", "r²SCAN": 39.5}, {"member": "Ge, bonded to 4 Ge, in Ge (diamond structure)", "note": "It's the mean of only 6 directions, with a standard error of 23%.", "r²SCAN": 23.3}, {"member": "Si, bonded to 4 Si, in Si (diamond structure)", "note": "It's the mean of only 24 directions, with a standard error of 6%. These means are well under those of a published study by DFT dynamics in the LDA, with a minimal basis, which has 24 eV for any damage and 36 eV for a vacancy and an interstitial (Holmström, Kuronen and Nordlund, Phys. Rev. B 78, 045202 (2008)). The cause of the difference isn't known. It doesn't seem to be the length of our trajectories, since all 16 pairs that we followed to about 3 ps lasted.", "r²SCAN": 17.9}]}, {"quantity": "the mean over random directions of the threshold for a vacancy and an interstitial, in eV", "methods_and_checks": [{"for": ["C, bonded to 4 C, in C (diamond structure)", "Ge, bonded to 4 Ge, in Ge (diamond structure)"], "about": "Molecular dynamics in r²SCAN, in VASP, from rest, in cells of about 140 to 200 atoms. The damage may be among any of the crystal's elements, and not only the struck one. In tetrahedral semiconductors this method passed its check against measurements. It sets r²SCAN's least threshold for a vacancy and an interstitial, over 10 to 16 directions, against one study's least threshold for each atom, as measured by irradiation with electrons: Si in Si, 10.4 against 12.9 eV (−19%, Loferski and Rappaport, Phys. Rev. 111, 432 (1958)); Ge in Ge, 9.52 against 14.5 eV (−34%, Loferski and Rappaport, Phys. Rev. 111, 432 (1958)); C in diamond, 31.1 against 35 eV (−11%, Phys. Rev. B 14, 3690 (1976)); C in SiC (3C), 18 against 21 eV (−14%, Limoge, C. R. Physique 9, 370 (2008)); As in GaAs, 10.4 against 10 eV (+4%, Barry et al., IEEE Trans. Nucl. Sci. 37, 1726 (1990)); P in InP, 10.4 against 8 eV (+30%, Massarani and Bourgoin, Phys. Rev. B 34, 2470 (1986)); Ga in GaN, 23.7 against 19 eV (+25%, IEEE Trans. Nucl. Sci. (2002)). The median error is 19%, against a pass mark of 25%. Of the 13 pairs whose measured values differ by a factor of 1.5 or more, 11 are in the right order, against a mark of 80%, and the error in their log ratios is 32% of those ratios' size, against a mark of 50%. Our rule for an empty site was changed after InP's first results had been seen. That is 7 of the 14 atoms that were planned, and the rest were left out for their cost and their little use in chips. Indium in InP wasn't among them, as its two measurements disagree (3 to 4 eV, and 6.7), but our 10.4 eV is at least 55% over both, and with 6.7 the pairs' order would just miss its mark. Our damage may be among any element and has to last only a picosecond or less, whereas a measurement is put down to one element, and sees only defects that last far longer."}, {"for": ["Si, bonded to 4 Si, in Si (diamond structure)"], "about": "Molecular dynamics in r²SCAN, in VASP, from rest, in cells of about 140 to 200 atoms. The damage may be among any of the crystal's elements, and not only the struck one. In this crystal it's read from the last, warm frame, with no relaxation, so the thresholds may be too low. In tetrahedral semiconductors this method passed its check against measurements. It sets r²SCAN's least threshold for a vacancy and an interstitial, over 10 to 16 directions, against one study's least threshold for each atom, as measured by irradiation with electrons: Si in Si, 10.4 against 12.9 eV (−19%, Loferski and Rappaport, Phys. Rev. 111, 432 (1958)); Ge in Ge, 9.52 against 14.5 eV (−34%, Loferski and Rappaport, Phys. Rev. 111, 432 (1958)); C in diamond, 31.1 against 35 eV (−11%, Phys. Rev. B 14, 3690 (1976)); C in SiC (3C), 18 against 21 eV (−14%, Limoge, C. R. Physique 9, 370 (2008)); As in GaAs, 10.4 against 10 eV (+4%, Barry et al., IEEE Trans. Nucl. Sci. 37, 1726 (1990)); P in InP, 10.4 against 8 eV (+30%, Massarani and Bourgoin, Phys. Rev. B 34, 2470 (1986)); Ga in GaN, 23.7 against 19 eV (+25%, IEEE Trans. Nucl. Sci. (2002)). The median error is 19%, against a pass mark of 25%. Of the 13 pairs whose measured values differ by a factor of 1.5 or more, 11 are in the right order, against a mark of 80%, and the error in their log ratios is 32% of those ratios' size, against a mark of 50%. Our rule for an empty site was changed after InP's first results had been seen. That is 7 of the 14 atoms that were planned, and the rest were left out for their cost and their little use in chips. Indium in InP wasn't among them, as its two measurements disagree (3 to 4 eV, and 6.7), but our 10.4 eV is at least 55% over both, and with 6.7 the pairs' order would just miss its mark. Our damage may be among any element and has to last only a picosecond or less, whereas a measurement is put down to one element, and sees only defects that last far longer."}], "members": [{"member": "C, bonded to 4 C, in C (diamond structure)", "note": "It's the mean of only 6 directions, with a standard error of 8%.", "r²SCAN": 45.6}, {"member": "Ge, bonded to 4 Ge, in Ge (diamond structure)", "note": "It's the mean of only 6 directions, with a standard error of 23%.", "r²SCAN": 23.3}, {"member": "Si, bonded to 4 Si, in Si (diamond structure)", "note": "It's the mean of only 24 directions, with a standard error of 7%. These means are well under those of a published study by DFT dynamics in the LDA, with a minimal basis, which has 24 eV for any damage and 36 eV for a vacancy and an interstitial (Holmström, Kuronen and Nordlund, Phys. Rev. B 78, 045202 (2008)). The cause of the difference isn't known. It doesn't seem to be the length of our trajectories, since all 16 pairs that we followed to about 3 ps lasted.", "r²SCAN": 18.4}]}]}